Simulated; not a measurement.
{"formula": "Ag(BF4)F", "space_group": "P4/n", "property": "band gap", "method": {"name": "HSE06, without phonons or spin–orbit coupling", "program": "dft", "known_error": "We have no test on such magnets, and in our tests on 44 magnetic insulators of 3d metals HSE06 missed the measured gap by 0.7 eV on average."}, "notes": ["Whether the gap is direct is judged in the zone of the magnetic cell, which is twice as large as the crystal's primitive cell and folds its bands.", "The remaining notes are on the crystal's structure and ground state.", "r²SCAN can choose the wrong magnetic order, or give one to a crystal that really has none."], "values": {"band_gap_eV": 2.84, "gap_type": "indirect", "least_direct_gap_eV": 2.9, "sizes_of_the_largest_moments_within_atomic_spheres_μB": {"Ag": 0.57}}, "structure": {"origin_choice": 2, "cell": {"a": 6.624, "c": 4.031}, "sites": [["Ag", "2c", 0.25, 0.25, 0.1817], ["B", "2a", 0.25, 0.75, 0], ["F", "2c", 0.25, 0.25, 0.6818], ["F", "8g", 0.0943, 0.6729, 0.801]], "relaxed_in": "r²SCAN", "starting_structure": "a measured one from the Crystallography Open Database"}, "ground_state": {"method": "r²SCAN", "program": "dft", "energy_above_hull_meV_per_atom": 0, "band_gap_eV": 0.87, "magnetic_order": "antiferromagnetic"}, "run_times": {"this_property": ["HSE06 single point with band energies (28 atoms, 36 k-points, bands at 5 k-points, spin-polarised): 4.5 min on 32 vCPUs (AMD EPYC)."]}}